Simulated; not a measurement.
{"series": "Selective deposition: MoCp₂H₂ [bis(cyclopentadienyl)dihydridomolybdenum], with no inhibitor, on two surfaces. The first is bare Mo(110), and the second is each member in turn", "what_changes": "the second surface", "about": "These values are gathered from the members' own records, and the series may have further members that aren't given here. A pair of members is compared in the methods that have both. The methods disagree on it if two put it in opposite orders, each by more than any stated margin, and it's otherwise too close to tell if one is within that margin. Signs are counted likewise. A percentage is null where the mean size is within the margin. Agreement between methods doesn't show that they're right.", "quantities": [{"quantity": "log₁₀ of the precursor's uptake on the first surface over that on the second, at 250 °C", "methods_and_checks": ["Plane-wave PAW DFT, on periodic slabs. Learned potentials quenched any glass and proposed the poses and paths, and r²SCAN+rVV10 refined the lowest, so it gives the structures, bond lengths and charges. The other functionals' energies are single points on those structures, with hybrids only where the slab has a gap. A lower pose or path may exist, and only a few sorts of first reaction were searched. Rates are by transition-state theory, with the precursor at 10 Pa, and some vibrations only estimated. They can't exceed the collisions, so methods that reach that limit agree whatever their barriers. The precursor's uptake is how often an empty site gains it for at least a second. Where the bound molecule stays that long, every collision is assumed to count, less any that a calculated saddle before that state turns back. Otherwise it's the collisions times the chance of its likeliest reaction that leaves its central atom there. It has a range where a product can fall back or carry that atom off, or where the whole molecule, if it ignored its neighbours, would fill most sites but leaves within a second, as the further step that uses that state up takes a second or no time. Where r²SCAN+rVV10 has a by-product leave within that second, its calculated exit is the further step, and gives no range. A method that gives a member such a range has no value for it, so the tallies leave it out, and can overstate the agreement. An H that splits off on a metal is assumed not to return. rev-vdW-DF2 and optB88-vdW are close kin, so their agreement shows little. A star marks what is bound to the surface, and ·H a molecule or ligand that has taken up a hydrogen. This method's transition states missed our check against measurements: r²SCAN+rVV10 put 18 of 19, mostly of small molecules on silicon and metals, lower against the gas than experiments do, and was off by 0.38 eV on average (76% of their mean size, or 3.7 decades in a rate at 250 °C), and rev-vdW-DF2 by 0.30 eV (59%). A second check judged r²SCAN+rVV10's mean errors by pass marks that we fixed beforehand. Its measurements are mostly of small molecules, and its desorptions mostly of weakly bound ones, near 200 K. The 55 free-energy barriers to desorption from metals were 22% off, mostly too high, which passes, but is no better than guessing one value for all (rev-vdW-DF2 was 30% off, mostly too low, and misses). Without Au and Ag r²SCAN+rVV10's error is 32%, which would miss. The 31 on bare oxides and graphite were 18% off, which passes (rev-vdW-DF2 was 29% off, and misses). The 20 prefactors of desorption were 1.5 decades off, mostly too high, which only just passes, but is no better than guessing one value for all. The 16 free-energy barriers to a first reaction on metals were 26% off, mostly too low, which misses (rev-vdW-DF2 was 26% off, mostly too low, and misses). The 14 free-energy barriers to a layer's decomposition on metals were 51% off, mostly too high, which misses, and is no better than guessing one value for all (rev-vdW-DF2 was 50% off, and misses). The worst was four times too high, in a perfect layer that left its fragments no free site, and 3 more layers gave no value. The 10 chances that a precursor reacts at a collision were 4.2 decades off, too high in 8, which misses, and is no better than guessing one value for all (rev-vdW-DF2 was 4.0 decades off, too high in 8, and misses). About half of those references are our estimates from the dose that saturates a face, whereas the calculation is for its best site. The 12 chances that H₂ or CH₄ reacts at a collision with a metal were 1.6 decades off, too high in 12, which passes (rev-vdW-DF2 was 1.0 decades off, too high in 10, and passes). The 43 full layers' densities were 27% off, which misses. On metals the outcome was right for 42 of 43 molecules that react on heating, and 18 of 27 that leave whole, which misses. Another 5 of its slowest cases hadn't ended. No rate was checked for a precursor of Mo, Ru or Hf, on a native oxide, or for any precursor on a layer. Such calculations failed our test of whether they predict a measured selectivity. A kinetic rule, which we fixed beforehand, turned their energies into a call of growth on one surface, on the other, or with no selectivity. It was right for 22 of 50 published cases (44%), where always saying “no selectivity” is right for 25. Of the 25 selective cases it got 6 and had 3 backwards, and it called 9 of the other 25 selective. Where all the functionals agreed it was right for 19 of 38. On 24 further cases it got 11, as does that same guess. This tests the slabs, the energies and that rule together, and says nothing of any one energy's accuracy. The simpler comparisons of rates that are given here weren't tested themselves, and neither they nor the methods' agreement should be read as a forecast of whether or where a film grows. Each surface is one small, ideal patch, which is taken to stay as it is. A rate is that of the most reactive site that was found, however scarce, so a face with few such sites can seem as reactive as one with many. Steps, grain boundaries, dirt, later reactions, the precursor's decomposition in the gas and the growth of nuclei are left out, so a ratio of first steps' rates isn't a film's selectivity."], "members": [{"member": "amorphous HfO₂ with 6.7 OH per nm²", "note": "By r²SCAN+rVV10, on Mo(110) the precursor binds by 3.6 eV and stays, and is assumed to be taken up at every collision, which is an upper limit, as any barrier on its way in is left out. On Mo(110) its bound state already has a bond far longer than in the gas, and so is partly reacted. On HfO₂ the precursor is taken up by reacting (O–H* + MoCp₂H₂ → O–MoH(C₅H₅)₂* + H₂), at about 10^-9 s⁻¹. Its calculated uptake is at least tenfold faster on Mo(110) by all 3 methods. Its binding on Mo(110) has these doubts. The bound molecule has a bond far longer than in the gas (Mo–C, by 85%), so it's only loosely called whole. Its binding, and the barriers that count from it, are those of a molecule that has already opened or partly come apart.", "r²SCAN+rVV10": 12.8, "rev-vdW-DF2": 13.3, "optB88-vdW": 10.1}, {"member": "amorphous SiO₂ with 4.1 OH per nm²", "note": "By r²SCAN+rVV10, on Mo(110) the precursor binds by 3.6 eV and stays, and is assumed to be taken up at every collision, which is an upper limit, as any barrier on its way in is left out. On Mo(110) its bound state already has a bond far longer than in the gas, and so is partly reacted. On SiO₂ the precursor is taken up by reacting (O–H* + MoCp₂H₂ → O–MoH(C₅H₅)₂* + H₂), at about 10^-3 s⁻¹. Its calculated uptake is at least tenfold faster on Mo(110) by all 3 methods. It's over 1 s⁻¹ on both by optB88-vdW. Its binding on Mo(110) has these doubts. The bound molecule has a bond far longer than in the gas (Mo–C, by 85%), so it's only loosely called whole. Its binding, and the barriers that count from it, are those of a molecule that has already opened or partly come apart. Its reaction on SiO₂ has these doubts. Bonds changed as its surface was relaxed, so that may differ from its description.", "r²SCAN+rVV10": 6.9, "rev-vdW-DF2": 6.9, "optB88-vdW": 3.2}, {"member": "amorphous Si₃N₄ with 4.3 NH₂ and 4.3 NH per nm²", "note": "By r²SCAN+rVV10, on Mo(110) the precursor binds by 3.6 eV and stays, and is assumed to be taken up at every collision, which is an upper limit, as any barrier on its way in is left out. On Mo(110) its bound state already has a bond far longer than in the gas, and so is partly reacted. On Si₃N₄ the precursor is taken up by reacting (N–H* + MoCp₂H₂ → N–MoH₂(C₅H₅)* + CpH), at under 10^-10 s⁻¹. Its calculated uptake is at least tenfold faster on Mo(110) by all 3 methods. Its binding on Mo(110) has these doubts. The bound molecule has a bond far longer than in the gas (Mo–C, by 85%), so it's only loosely called whole. Its binding, and the barriers that count from it, are those of a molecule that has already opened or partly come apart.", "r²SCAN+rVV10": 18.7, "rev-vdW-DF2": 18.3, "optB88-vdW": 16.1}, {"member": "amorphous Ta₂O₅ with 4.7 OH per nm²", "note": "By r²SCAN+rVV10, on Mo(110) the precursor binds by 3.6 eV and stays, and is assumed to be taken up at every collision, which is an upper limit, as any barrier on its way in is left out. On Mo(110) its bound state already has a bond far longer than in the gas, and so is partly reacted. On Ta₂O₅ the precursor is taken up by reacting (O–H* + MoCp₂H₂ → O–MoH(C₅H₅)₂* + H₂), at about 10^-2 s⁻¹. On Ta₂O₅ that reaction may have an easier way than the one that is given, so the rate may be too low. Its calculated uptake is at least tenfold faster on Mo(110) by all 3 methods. Its binding on Mo(110) has these doubts. The bound molecule has a bond far longer than in the gas (Mo–C, by 85%), so it's only loosely called whole. Its binding, and the barriers that count from it, are those of a molecule that has already opened or partly come apart. Its reaction on Ta₂O₅ has these doubts. ", "r²SCAN+rVV10": 6.2, "rev-vdW-DF2": 7.3, "optB88-vdW": 4.5}, {"member": "amorphous TiO₂ with 4.1 OH per nm²", "note": "By r²SCAN+rVV10, on Mo(110) the precursor binds by 3.6 eV and stays, and is assumed to be taken up at every collision, which is an upper limit, as any barrier on its way in is left out. On Mo(110) its bound state already has a bond far longer than in the gas, and so is partly reacted. On TiO₂ the precursor is taken up by reacting (O–H* + MoCp₂H₂ → O–MoH(C₅H₅)₂* + H₂), at about 10^-1 s⁻¹. Its calculated uptake is at least tenfold faster on Mo(110) by r²SCAN+rVV10 and rev-vdW-DF2, but left undecided between the two by optB88-vdW. It's over 1 s⁻¹ on both by optB88-vdW. Its binding on Mo(110) has these doubts. The bound molecule has a bond far longer than in the gas (Mo–C, by 85%), so it's only loosely called whole. Its binding, and the barriers that count from it, are those of a molecule that has already opened or partly come apart.", "r²SCAN+rVV10": 5.1, "rev-vdW-DF2": 5.7}, {"member": "hydroxylated monoclinic ZrO₂(-111), with 4.5 bridging OH per nm²", "note": "By r²SCAN+rVV10, on Mo(110) the precursor binds by 3.6 eV and stays, and is assumed to be taken up at every collision, which is an upper limit, as any barrier on its way in is left out. On Mo(110) its bound state already has a bond far longer than in the gas, and so is partly reacted. On ZrO₂ the precursor is taken up by reacting (O–H* + MoCp₂H₂ → O–MoH₂(C₅H₅)* + CpH), at about 10^-6 s⁻¹. Its calculated uptake is at least tenfold faster on Mo(110) by all 3 methods. Its binding on Mo(110) has these doubts. The bound molecule has a bond far longer than in the gas (Mo–C, by 85%), so it's only loosely called whole. Its binding, and the barriers that count from it, are those of a molecule that has already opened or partly come apart. Its binding on ZrO₂ has these doubts. The face has rearranged under the bound molecule, in that 1 of its Zr–O bonds parted. The binding includes that, and no barrier to it was searched for.", "r²SCAN+rVV10": 9.9, "rev-vdW-DF2": 11.4, "optB88-vdW": 9.0}, {"member": "methylated amorphous SiO₂ (a model of SiOCH), with 2.8 Si–CH₃ and 1.4 OH per nm²", "note": "By r²SCAN+rVV10, on Mo(110) the precursor binds by 3.6 eV and stays, and is assumed to be taken up at every collision, which is an upper limit, as any barrier on its way in is left out. On Mo(110) its bound state already has a bond far longer than in the gas, and so is partly reacted. On SiOCH the precursor is taken up by reacting (O–H* + MoCp₂H₂ → O–MoH₂(C₅H₅)* + CpH), at under 10^-10 s⁻¹. Its calculated uptake is at least tenfold faster on Mo(110) by all 3 methods. Its binding on Mo(110) has these doubts. The bound molecule has a bond far longer than in the gas (Mo–C, by 85%), so it's only loosely called whole. Its binding, and the barriers that count from it, are those of a molecule that has already opened or partly come apart.", "r²SCAN+rVV10": 15.4, "rev-vdW-DF2": 15.1, "optB88-vdW": 12.1}, {"member": "β-Si₃N₄(0001) with 6.0 OH and 6.0 NH per nm²", "note": "By r²SCAN+rVV10, on Mo(110) the precursor binds by 3.6 eV and stays, and is assumed to be taken up at every collision, which is an upper limit, as any barrier on its way in is left out. On Mo(110) its bound state already has a bond far longer than in the gas, and so is partly reacted. On hydroxylated Si₃N₄ the precursor is taken up by reacting (O–H* + MoCp₂H₂ → O–MoH(C₅H₅)₂* + H₂), at about 10^-9 s⁻¹. Its calculated uptake is at least tenfold faster on Mo(110) by all 3 methods. Its binding on Mo(110) has these doubts. The bound molecule has a bond far longer than in the gas (Mo–C, by 85%), so it's only loosely called whole. Its binding, and the barriers that count from it, are those of a molecule that has already opened or partly come apart.", "r²SCAN+rVV10": 12.9, "rev-vdW-DF2": 12.3, "optB88-vdW": 9.9}]}, {"quantity": "the precursor's binding energy on the first clean surface less that on the second, in eV, which is negative where the first binds it more strongly", "methods_and_checks": ["Plane-wave PAW DFT, on periodic slabs. Learned potentials quenched any glass and proposed the poses and paths, and r²SCAN+rVV10 refined the lowest, so it gives the structures, bond lengths and charges. The other functionals' energies are single points on those structures, with hybrids only where the slab has a gap. A lower pose or path may exist, and only a few sorts of first reaction were searched. This method's transition states missed our check against measurements: r²SCAN+rVV10 put 18 of 19, mostly of small molecules on silicon and metals, lower against the gas than experiments do, and was off by 0.38 eV on average (76% of their mean size, or 3.7 decades in a rate at 250 °C), and rev-vdW-DF2 by 0.30 eV (59%). A second check judged r²SCAN+rVV10's mean errors by pass marks that we fixed beforehand. Its measurements are mostly of small molecules, and its desorptions mostly of weakly bound ones, near 200 K. The 55 free-energy barriers to desorption from metals were 22% off, mostly too high, which passes, but is no better than guessing one value for all (rev-vdW-DF2 was 30% off, mostly too low, and misses). Without Au and Ag r²SCAN+rVV10's error is 32%, which would miss. The 31 on bare oxides and graphite were 18% off, which passes (rev-vdW-DF2 was 29% off, and misses). The 20 prefactors of desorption were 1.5 decades off, mostly too high, which only just passes, but is no better than guessing one value for all. The 16 free-energy barriers to a first reaction on metals were 26% off, mostly too low, which misses (rev-vdW-DF2 was 26% off, mostly too low, and misses). The 14 free-energy barriers to a layer's decomposition on metals were 51% off, mostly too high, which misses, and is no better than guessing one value for all (rev-vdW-DF2 was 50% off, and misses). The worst was four times too high, in a perfect layer that left its fragments no free site, and 3 more layers gave no value. The 10 chances that a precursor reacts at a collision were 4.2 decades off, too high in 8, which misses, and is no better than guessing one value for all (rev-vdW-DF2 was 4.0 decades off, too high in 8, and misses). About half of those references are our estimates from the dose that saturates a face, whereas the calculation is for its best site. The 12 chances that H₂ or CH₄ reacts at a collision with a metal were 1.6 decades off, too high in 12, which passes (rev-vdW-DF2 was 1.0 decades off, too high in 10, and passes). The 43 full layers' densities were 27% off, which misses. On metals the outcome was right for 42 of 43 molecules that react on heating, and 18 of 27 that leave whole, which misses. Another 5 of its slowest cases hadn't ended. No rate was checked for a precursor of Mo, Ru or Hf, on a native oxide, or for any precursor on a layer. These are calculated steps on ideal slabs, and no forecast of whether or where a film grows, even where the methods agree. A rule that we built on such steps called 22 of 50 published cases of selective deposition rightly (44%), where always saying “no selectivity” gets 25."], "members": [{"member": "amorphous HfO₂ with 6.7 OH per nm²", "note": "Its binding on Mo(110) has these doubts. The bound molecule has a bond far longer than in the gas (Mo–C, by 85%), so it's only loosely called whole. Its binding, and the barriers that count from it, are those of a molecule that has already opened or partly come apart.", "r²SCAN+rVV10": -2.25, "rev-vdW-DF2": -2.12, "optB88-vdW": -1.62}, {"member": "amorphous SiO₂ with 4.1 OH per nm²", "note": "Its binding on Mo(110) has these doubts. The bound molecule has a bond far longer than in the gas (Mo–C, by 85%), so it's only loosely called whole. Its binding, and the barriers that count from it, are those of a molecule that has already opened or partly come apart.", "r²SCAN+rVV10": -2.35, "rev-vdW-DF2": -2.06, "optB88-vdW": -1.63}, {"member": "amorphous Si₃N₄ with 4.3 NH₂ and 4.3 NH per nm²", "note": "Its binding on Mo(110) has these doubts. The bound molecule has a bond far longer than in the gas (Mo–C, by 85%), so it's only loosely called whole. Its binding, and the barriers that count from it, are those of a molecule that has already opened or partly come apart.", "r²SCAN+rVV10": -2.73, "rev-vdW-DF2": -2.46, "optB88-vdW": -2.09}, {"member": "amorphous Ta₂O₅ with 4.7 OH per nm²", "note": "Its binding on Mo(110) has these doubts. The bound molecule has a bond far longer than in the gas (Mo–C, by 85%), so it's only loosely called whole. Its binding, and the barriers that count from it, are those of a molecule that has already opened or partly come apart.", "r²SCAN+rVV10": -2.26, "rev-vdW-DF2": -2.1, "optB88-vdW": -1.59}, {"member": "amorphous TiO₂ with 4.1 OH per nm²", "note": "Its binding on Mo(110) has these doubts. The bound molecule has a bond far longer than in the gas (Mo–C, by 85%), so it's only loosely called whole. Its binding, and the barriers that count from it, are those of a molecule that has already opened or partly come apart.", "r²SCAN+rVV10": -2.27, "rev-vdW-DF2": -2.01, "optB88-vdW": -1.53}, {"member": "hydroxylated monoclinic ZrO₂(-111), with 4.5 bridging OH per nm²", "note": "Its binding on Mo(110) has these doubts. The bound molecule has a bond far longer than in the gas (Mo–C, by 85%), so it's only loosely called whole. Its binding, and the barriers that count from it, are those of a molecule that has already opened or partly come apart. Its binding on ZrO₂ has these doubts. The face has rearranged under the bound molecule, in that 1 of its Zr–O bonds parted. The binding includes that, and no barrier to it was searched for.", "r²SCAN+rVV10": -2.58, "rev-vdW-DF2": -2.37, "optB88-vdW": -1.98}, {"member": "methylated amorphous SiO₂ (a model of SiOCH), with 2.8 Si–CH₃ and 1.4 OH per nm²", "note": "Its binding on Mo(110) has these doubts. The bound molecule has a bond far longer than in the gas (Mo–C, by 85%), so it's only loosely called whole. Its binding, and the barriers that count from it, are those of a molecule that has already opened or partly come apart.", "r²SCAN+rVV10": -2.71, "rev-vdW-DF2": -2.41, "optB88-vdW": -2.0}, {"member": "β-Si₃N₄(0001) with 6.0 OH and 6.0 NH per nm²", "note": "Its binding on Mo(110) has these doubts. The bound molecule has a bond far longer than in the gas (Mo–C, by 85%), so it's only loosely called whole. Its binding, and the barriers that count from it, are those of a molecule that has already opened or partly come apart.", "r²SCAN+rVV10": -2.74, "rev-vdW-DF2": -2.48, "optB88-vdW": -2.09}]}]}